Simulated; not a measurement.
{"material": "amorphous SiO₂/largely crystalline HfO₂ with an oxide layer of 50% P and 50% Zr", "family": "dipole layers between amorphous silica and largely crystalline hafnia", "design": {"dopant": "Zr", "codopant": "P", "share": 50}, "added_cations_1e14_per_cm2": {"P": 3.63, "Zr": 3.63}, "method": "Learned potentials made this structure. NEP89 quenched the two films, and PET-MAD relaxed them, and then, with every mass set to 25 u, melted the middle of the stack at 5000 K, held it at 3200 K for 4.5 ps, cooled it to 1400 K in 9 ps and then to 100 K, and relaxed it. r²SCAN at 500 eV (PAW, Γ point, dipole correction) then relaxed it for up to 12 steps, towards 0.12 eV/Å. Atoms tagged 0 stayed where the potentials put them, and those tagged 2 moved as one body. The undoped stacks' and crystalline oxides' values were calculated beforehand in the DFT code, with the same PAW files. A threshold shift is the vacuum step of a blank, which is the same stack with a layer of HfO₂, less this stack's. In trials with P alone, no chain of bonds joined the silica to the hafnia in 3 of 16 cells. The shift of such a cell is that of two separate faces with the oxide between them, and not of a bonded gate stack.", "check_against_measurements": "This method missed its check: for six elements, differences between mean shifts were 0.32 V off, where 0.25 was allowed and predicting no change gives 0.44. That supports a large change's direction, and not its size. The other quantities are unchecked. No measured shift was compared for P. No measured shift was compared for Zr.", "limits": "There is no silicon channel, gate metal or fixed charge, and the layer was put at the interface by hand. The potentials have no explicit long-range electrostatics. PET-MAD's energies favour large dipoles more than r²SCAN's do, so it probably exaggerates differences between layers. The slab's free faces can set its gap. The melt's height is fixed by an assumed volume for each oxide, which the added thickness mostly repeats.", "note": "This is one small glass. Its step scatters from glass to glass by 0.6 to 1.2 V, depending on the layer, so only the mean of many is a prediction. A state's shares are as the DFT code divides it among the atoms, and another division would give other shares.", "zero_of_the_shifts": "The blank only adds HfO₂ to HfO₂, which should shift nothing, yet its vacuum step lies 0.26 ± 0.05 V from that of the stack with no layer, for an unknown cause. So the zero of these shifts is unsure by about that much, and those from the blank were mostly more negative than the measured ones.", "threshold_shift_of_all_cells_V": {"mean": -0.347, "standard_error": 0.082, "cells": 127, "mean_from_the_stack_with_no_layer": -0.082}, "r2SCAN": {"vacuum_step_hafnia_less_silica_eV": -2.097, "slab_gap_eV": 3.409, "highest_filled_state_shares": {"O": 0.95, "Si": 0.0, "Hf": 0.01, "P": 0.04, "Zr": 0.01}, "lowest_empty_state_shares": {"O": 0.36, "Si": 0.0, "Hf": 0.23, "P": 0.0, "Zr": 0.41}, "threshold_shift_V": 0.527, "largest_force_left_eV_per_angstrom": 0.106, "dopants": {"P": {"effective_coordination_number": 3.92, "oxygen_bond_angstrom": 1.535, "share_of_its_oxygens_on_Si": 0.12, "share_of_its_oxygens_on_Hf": 0.44}, "Zr": {"effective_coordination_number": 5.16, "oxygen_bond_angstrom": 2.085, "share_of_its_oxygens_on_Si": 0.1, "share_of_its_oxygens_on_Hf": 0.62}}, "Si_O_Si_bridges": 46, "oxygens_on_one_Si": 4, "O_O_bonds": 0}, "structure_from_the_learned_potentials": {"cell_angstrom": [10.5, 10.5, 30.0], "elements": "O Si Si O O Si Si O O Si O O O O O O Si Si O O O O O Si O O O O O Si O O Si Si Si O O O O O Si O Si O O Si O Si O O O O O O Si Si Si O Si O Si O O O O O Si Si Si O O O O O O O Hf O O Hf Hf O Hf O Hf O O Hf O O O Hf O O Hf O Hf O O Hf O O O O Hf O O O Hf Hf O O O Hf O Hf O Hf O O O Hf O Hf O Hf O O O Hf O O Hf O O Hf O Hf O O O Hf O O O O O O O O P P P O Zr O O O O O Zr O O Zr O O O O Zr P", "tags": "01110110100100100000110011110000010110001101001101000110001101001101100012212112121121211212222111121122221221122221211121122112121112212211212211111111111111111111111111", "positions_angstrom": [[3.617, 1.126, 7.478], [0.65, 0.898, 11.572], [8.148, 0.887, 12.028], [8.12, 0.83, 10.401], [2.63, 7.328, 5.652], [6.955, 5.92, 11.792], [3.261, 1.854, 11.607], [6.095, 4.151, 5.889], [7.521, 10.033, 12.77], [1.507, 3.139, 6.274], [9.418, 0.23, 6.106], [1.807, 7.905, 10.165], [2.141, 4.634, 6.035], [0.182, 6.115, 6.098], [6.163, 2.843, 10.209], [10.441, 2.784, 5.942], [6.279, 2.517, 6.079], [1.749, 6.162, 6.428], [7.219, 9.412, 6.957], [8.988, 1.961, 8.028], [3.892, 0.484, 12.196], [9.063, 2.22, 14.84], [2.459, 2.173, 5.378], [8.832, 9.543, 7.058], [6.251, 4.551, 12.243], [4.087, 8.866, 10.767], [9.707, 7.841, 10.897], [3.245, 8.692, 13.264], [9.32, 8.074, 6.662], [2.61, 7.685, 8.747], [4.846, 8.746, 6.418], [6.202, 2.205, 7.678], [6.778, 5.261, 6.879], [0.732, 7.309, 11.237], [9.443, 6.507, 7.034], [0.186, 1.155, 10.024], [7.079, 2.046, 12.454], [1.699, 2.822, 7.869], [9.465, 6.393, 8.665], [7.808, 2.2, 5.627], [2.15, 7.745, 13.977], [5.786, 6.876, 11.165], [3.26, 8.761, 6.195], [0.332, 5.75, 10.843], [5.09, 1.649, 5.362], [9.194, 1.832, 6.404], [3.066, 1.662, 9.997], [3.164, 9.582, 11.914], [9.324, 9.931, 8.557], [8.05, 5.607, 10.641], [3.969, 6.852, 9.061], [2.619, 8.9, 7.673], [6.53, 4.688, 8.379], [9.748, 0.918, 12.405], [5.981, 3.05, 11.793], [3.077, 2.262, 8.505], [6.088, 8.315, 7.325], [6.265, 6.781, 6.834], [9.408, 6.336, 10.242], [1.713, 2.038, 12.101], [3.602, 1.123, 5.848], [4.371, 2.914, 12.083], [8.343, 5.433, 6.534], [1.749, 6.509, 8.035], [1.565, 10.008, 11.669], [1.093, 7.393, 12.812], [5.746, 3.326, 8.756], [9.274, 0.89, 9.252], [4.992, 7.706, 10.054], [5.972, 8.356, 8.957], [3.092, 10.142, 5.345], [4.138, 3.494, 8.606], [1.97, 2.388, 17.123], [0.197, 7.935, 22.632], [0.246, 9.686, 24.586], [5.911, 7.983, 19.101], [1.611, 9.684, 23.112], [8.262, 1.118, 19.678], [7.622, 2.325, 16.954], [6.86, 2.677, 23.13], [0.852, 8.08, 19.993], [5.449, 0.932, 22.642], [3.617, 3.582, 17.793], [0.124, 1.441, 18.509], [9.452, 4.428, 24.222], [3.748, 6.194, 20.97], [8.304, 9.682, 24.652], [0.888, 4.303, 20.387], [0.384, 7.695, 18.013], [7.972, 4.427, 22.843], [5.153, 4.695, 18.744], [6.86, 6.178, 23.13], [3.047, 9.682, 24.646], [8.306, 6.182, 24.652], [1.611, 2.683, 23.109], [6.962, 9.704, 21.044], [4.65, 7.917, 20.641], [2.758, 4.142, 19.579], [9.76, 2.962, 20.476], [6.863, 9.679, 23.126], [1.468, 9.906, 20.987], [1.586, 2.326, 21.018], [5.49, 2.678, 24.602], [5.445, 4.427, 22.644], [1.61, 6.184, 23.112], [2.726, 7.934, 22.828], [4.818, 2.299, 17.024], [7.975, 7.929, 22.838], [9.45, 7.93, 24.222], [8.919, 2.976, 18.596], [6.265, 6.031, 20.938], [5.446, 7.923, 22.643], [8.305, 2.677, 24.655], [9.452, 0.931, 24.221], [5.491, 6.176, 24.602], [2.984, 0.826, 20.567], [0.195, 4.433, 22.63], [6.145, 1.018, 20.458], [7.348, 6.207, 17.057], [9.386, 6.942, 15.828], [0.247, 2.683, 24.587], [4.66, 4.454, 20.704], [6.264, 0.134, 18.6], [4.193, 4.431, 24.224], [5.49, 9.68, 24.593], [9.384, 6.038, 17.712], [0.104, 4.663, 18.655], [2.729, 0.932, 22.826], [6.592, 2.832, 21.075], [4.194, 7.93, 24.224], [4.366, 9.966, 20.771], [8.055, 4.635, 18.99], [7.85, 9.192, 19.2], [2.724, 4.436, 22.828], [0.246, 6.182, 24.588], [5.886, 0.728, 16.782], [0.2, 0.937, 22.63], [4.195, 0.93, 24.222], [1.58, 8.381, 15.358], [4.364, 2.175, 20.059], [7.977, 0.93, 22.835], [6.672, 6.074, 18.944], [3.048, 2.683, 24.638], [3.048, 6.185, 24.643], [6.819, 0.306, 15.038], [8.609, 9.475, 17.379], [6.918, 8.378, 14.688], [2.793, 8.263, 19.227], [7.486, 4.22, 15.11], [1.112, 10.428, 16.741], [3.89, 6.089, 15.588], [8.376, 3.138, 15.752], [1.385, 1.12, 17.683], [3.758, 7.197, 16.634], [10.031, 8.832, 16.206], [2.898, 6.343, 14.413], [9.35, 3.963, 16.722], [7.716, 6.485, 13.062], [2.428, 0.462, 18.637], [3.417, 4.793, 16.246], [7.342, 6.308, 15.014], [1.036, 6.278, 20.876], [8.5, 7.207, 19.179], [10.101, 0.92, 20.613], [9.722, 9.436, 20.059], [9.073, 9.629, 14.633], [4.277, 9.985, 16.674], [5.285, 6.008, 15.037], [2.829, 8.899, 17.227], [7.566, 9.69, 14.304]]}, "structure_after_r2SCAN": {"cell_angstrom": [10.5, 10.5, 30.0], "elements": "O Si Si O O Si Si O O Si O O O O O O Si Si O O O O O Si O O O O O Si O O Si Si Si O O O O O Si O Si O O Si O Si O O O O O O Si Si Si O Si O Si O O O O O Si Si Si O O O O O O O Hf O O Hf Hf O Hf O Hf O O Hf O O O Hf O O Hf O Hf O O Hf O O O O Hf O O O Hf Hf O O O Hf O Hf O Hf O O O Hf O Hf O Hf O O O Hf O O Hf O O Hf O Hf O O O Hf O O O O O O O O P P P O Zr O O O O O Zr O O Zr O O O O Zr P", "tags": "01110110100100100000110011110000010110001101001101000110001101001101100012212112121121211212222111121122221221122221211121122112121112212211212211111111111111111111111111", "positions_angstrom": [[3.617, 1.126, 7.478], [0.682, 0.97, 11.546], [8.183, 0.979, 12.0], [8.14, 0.879, 10.384], [2.63, 7.328, 5.652], [6.947, 5.989, 11.796], [3.29, 1.911, 11.596], [6.095, 4.151, 5.889], [7.558, 10.133, 12.755], [1.507, 3.139, 6.274], [9.418, 0.23, 6.106], [1.819, 7.925, 10.17], [2.141, 4.634, 6.035], [0.182, 6.115, 6.098], [6.172, 2.879, 10.216], [10.441, 2.784, 5.942], [6.279, 2.517, 6.079], [1.749, 6.162, 6.428], [7.219, 9.412, 6.957], [8.988, 1.961, 8.028], [3.927, 0.544, 12.188], [9.166, 2.428, 14.861], [2.459, 2.173, 5.378], [8.832, 9.543, 7.058], [6.279, 4.609, 12.26], [4.091, 8.908, 10.752], [9.72, 7.89, 10.879], [3.267, 8.782, 13.259], [9.32, 8.074, 6.662], [2.61, 7.685, 8.747], [4.846, 8.746, 6.418], [6.202, 2.205, 7.678], [6.778, 5.261, 6.879], [0.738, 7.358, 11.247], [9.443, 6.507, 7.034], [0.213, 1.172, 9.994], [7.125, 2.135, 12.449], [1.699, 2.822, 7.869], [9.465, 6.393, 8.665], [7.808, 2.2, 5.627], [2.152, 7.872, 13.98], [5.757, 6.902, 11.167], [3.26, 8.761, 6.195], [0.331, 5.796, 10.872], [5.09, 1.649, 5.362], [9.194, 1.832, 6.404], [3.086, 1.666, 9.997], [3.188, 9.651, 11.895], [9.324, 9.931, 8.557], [8.053, 5.674, 10.662], [3.969, 6.852, 9.061], [2.619, 8.9, 7.673], [6.53, 4.688, 8.379], [9.779, 1.025, 12.378], [6.001, 3.114, 11.795], [3.077, 2.262, 8.505], [6.088, 8.315, 7.325], [6.265, 6.781, 6.834], [9.418, 6.379, 10.244], [1.741, 2.108, 12.08], [3.602, 1.123, 5.848], [4.391, 2.976, 12.086], [8.343, 5.433, 6.534], [1.749, 6.509, 8.035], [1.59, 10.077, 11.658], [1.092, 7.489, 12.825], [5.746, 3.326, 8.756], [9.296, 0.896, 9.239], [4.978, 7.727, 10.048], [5.972, 8.356, 8.957], [3.092, 10.142, 5.345], [4.138, 3.494, 8.606], [2.007, 2.612, 17.13], [0.151, 8.205, 22.619], [0.2, 9.956, 24.574], [5.927, 8.218, 19.072], [1.566, 9.955, 23.099], [8.262, 1.379, 19.673], [7.651, 2.529, 16.922], [6.815, 2.948, 23.118], [0.854, 8.338, 19.983], [5.403, 1.203, 22.629], [3.679, 3.762, 17.828], [0.133, 1.671, 18.481], [9.406, 4.699, 24.21], [3.754, 6.482, 20.973], [8.258, 9.952, 24.639], [0.899, 4.572, 20.362], [0.399, 7.958, 18.011], [7.926, 4.698, 22.831], [5.181, 4.926, 18.747], [6.814, 6.449, 23.117], [3.001, 9.953, 24.633], [8.26, 6.452, 24.639], [1.565, 2.954, 23.096], [6.947, 9.961, 21.025], [4.654, 8.198, 20.6], [2.775, 4.415, 19.592], [9.786, 3.211, 20.441], [6.818, 9.95, 23.113], [1.451, 10.173, 20.973], [1.589, 2.587, 21.006], [5.444, 2.948, 24.59], [5.399, 4.698, 22.631], [1.564, 6.455, 23.099], [2.681, 8.205, 22.815], [4.866, 2.499, 17.01], [7.929, 8.2, 22.826], [9.405, 8.201, 24.209], [8.922, 3.213, 18.574], [6.272, 6.289, 20.934], [5.4, 8.194, 22.63], [8.259, 2.948, 24.643], [9.407, 1.201, 24.208], [5.445, 6.446, 24.59], [2.976, 1.091, 20.553], [0.149, 4.703, 22.618], [6.134, 1.271, 20.418], [7.373, 6.398, 17.055], [9.411, 7.172, 15.831], [0.202, 2.954, 24.575], [4.639, 4.745, 20.694], [6.284, 0.371, 18.572], [4.148, 4.702, 24.211], [5.444, 9.95, 24.58], [9.41, 6.274, 17.705], [0.154, 4.928, 18.625], [2.683, 1.202, 22.813], [6.54, 3.088, 21.061], [4.148, 8.201, 24.211], [4.366, 10.239, 20.758], [8.103, 4.885, 19.004], [7.852, 9.432, 19.174], [2.679, 4.707, 22.815], [0.201, 6.452, 24.576], [5.924, 0.933, 16.745], [0.154, 1.208, 22.617], [4.149, 1.201, 24.21], [1.594, 8.563, 15.345], [4.348, 2.411, 19.949], [7.932, 1.2, 22.823], [6.697, 6.303, 18.942], [3.002, 2.953, 24.626], [3.002, 6.455, 24.63], [6.855, 0.501, 14.994], [8.62, 9.722, 17.36], [6.969, 8.563, 14.714], [2.802, 8.509, 19.228], [7.546, 4.412, 15.077], [1.134, 10.664, 16.709], [3.922, 6.274, 15.604], [8.432, 3.344, 15.735], [1.402, 1.344, 17.667], [3.76, 7.392, 16.638], [10.061, 9.067, 16.202], [2.9, 6.479, 14.448], [9.37, 4.184, 16.728], [7.678, 6.625, 13.052], [2.422, 0.671, 18.633], [3.508, 4.968, 16.279], [7.385, 6.504, 15.008], [1.029, 6.545, 20.87], [8.511, 7.454, 19.156], [10.094, 1.174, 20.598], [9.722, 9.687, 20.034], [9.112, 9.834, 14.625], [4.304, 10.192, 16.665], [5.313, 6.234, 15.041], [2.849, 9.112, 17.205], [7.607, 9.868, 14.297]]}, "run_times": ["melt and quench of 2 cells with the learned potential PET-MAD, 64 runs (170 atoms): 2,089 to 5,265 s each on 4 vCPUs (AMD EPYC, Intel Xeon).", "r²SCAN relaxation, 128 runs (170 atoms): 126 to 1,198 s each on 16 vCPUs (AMD EPYC, Intel Xeon).", "HSE06 single point, 4 runs (170 atoms): 763 to 935 s each on 16 vCPUs (Intel Xeon)."]}